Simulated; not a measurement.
{"formula": "KCuZrSe3", "space_group": "Cmcm", "property": "point defect", "of": {"defect": "Mg on Cu's site"}, "method": {"name": "HSE06 supercell at one k-point, with the atoms held where r²SCAN left them after a search in PBEsol, and corrected for its size", "program": "VASP 6.6.1, with our DFT code for the band gap and the permittivities, and pydefect 0.10.1 for the correction"}, "notes": ["Only the nearest neighbours are listed, so longer bonds may be left out.", "A shallow level's depth isn't the hybrid's own, since the model takes its mass and permittivity from the study in r²SCAN.", "The remaining notes are on the crystal's structure and ground state.", "r²SCAN puts Cu's and Ag's filled d levels too high, so such a compound's gap is typically 0.6 to 1.1 eV too narrow, and can close."], "caution": "Some of these results are doubtful; see the notes after them.", "structure": {"cell": {"a": 3.898, "b": 14.682, "c": 10.206}, "sites": [["K", "4c", 0, 0.2519, 0.25], ["Cu", "4c", 0, 0.5328, 0.25], ["Zr", "4a", 0, 0, 0], ["Se", "4c", 0, 0.9328, 0.25], ["Se", "8f", 0, 0.3765, 0.5541]], "relaxed_in": "r²SCAN", "starting_structure": "a calculated one from the Materials Project"}, "values": {"host_band_gap_eV": 1.01, "stable_charges": [1, 0], "transition_levels": [{"charges": "+1/0", "above_valence_band_eV": 1.01, "below_conduction_band_eV": 0.0, "kind": "shallow donor"}]}, "ground_state": {"method": "r²SCAN", "program": "our DFT code", "energy_above_hull_meV_per_atom": 0, "magnetic_order": "none"}, "notes_on_the_results": {"notes": ["Charges from +1 to −1 were calculated, in a supercell of 60 atoms whose images lie 10.2 Å apart. There, at one mean-value k-point, away from Γ, VASP relaxed ten defect structures with PBEsol, and then, with r²SCAN, the best at each charge that the defect held. A relaxation stops, often at its first step in the second functional, once it is predicted to gain under 4 meV more in the first or 8 meV in the second, and that gain is counted. One that runs out of steps may have up to 50 meV left. The size correction (after Kumagai and Oba) uses a static permittivity of 8 to 137 by axis, from our DFT code's perturbation theory with r²SCAN. That functional gives this crystal a direct gap of only 0.51 eV, so the permittivity is a rough one, from a coarse k-mesh that avoids the points of high symmetry.", "VASP then ran HSE06 on two of the defect's structures and on the perfect cell, with the atoms held. Those are the states that were stable in r²SCAN or might become so, and the hybrid hasn't tested any other charge. The valence-band top is the perfect cell's highest level, moved by r²SCAN's step from its k-point to the true top, and the gap of 1.0 eV is HSE06's by our DFT code.", "As the Fermi level rises through the gap, the defect's charge goes from +1 to 0. (+1/0) is shallow: no deeper state of its electron was found, and a hydrogen-like model with a calculated band mass of 0.58 free-electron masses binds it by under 0.01 eV. No negative state was found to be stable in the gap.", "Counting from the valence-band top, the study from r²SCAN's energies, in the same gap, has (+1/0) shallow, under 0.01 eV from the conduction-band bottom by a hydrogen-like model.", "At a charge of +1, it has 4 Se at 2.47 Å, where Cu had 4 Se at 2.40 to 2.44 Å.", "In HSE06 some of the charge is in a band at a charge of 0, so that state is left out.", "At a charge of −1 the extra electrons spread widely from each of the search's usual starting structures that settled in PBEsol, whose conduction band lies too low. So four distorted starting structures were relaxed again at a k-point where that band lies 0.36 eV higher. None gave a settled structure with those electrons localised in the gap. A DX centre isn't ruled out.", "These further numbers aren't settled. A state at a charge of 0 isn't counted, since some of the charge is in a band. If it is counted, then by HSE06's own states, at +1 and 0, (+1/0) lies 0.02 eV inside the conduction band. The energy of so spread an electron depends on the cell. At its one k-point, the perfect crystal's lowest empty level lies 0.12 eV above the conduction-band bottom, and the electron gains up to 0.09 eV by exchange with itself."], "on_the_method": {"known_error": "Twenty donors' levels were 0.13 eV from measured ones on average, but the eight deeper than 0.1 eV were 0.3 off and the worst 1.2."}}, "run_times": {"this_property": ["Our DFT code, r²SCAN single point (12 atoms, 48 k-points): 15 s on 4 vCPUs (Intel Xeon Platinum 8488C).", "Our DFT code, HSE06 single point with band energies (12 atoms, 81 k-points, bands at 3 k-points): 5.0 min on 16 vCPUs (Intel Xeon).", "Our DFT code, r²SCAN single point with band energies (12 atoms, 81 k-points, bands at 4 k-points): 9 s on 4 vCPUs (AMD EPYC).", "Our DFT code, r²SCAN DFPT permittivity and Born charges with their ground state (12 atoms, 48 k-points): 2.6 min on 16 vCPUs (AMD EPYC).", "Our DFT code, r²SCAN DFPT Γ-point phonons with their ground state (12 atoms, 48 k-points): 41 min on 16 vCPUs (Intel Xeon).", "pydefect, finite-size charge corrections, 10 runs: 3 to 4 s each on 4 vCPUs, summing to 36 s.", "Its runs, timed or not, include those on the perfect crystal, and the semilocal search for the defect's structures."]}}